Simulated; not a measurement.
{"formula": "TiVF6", "space_group": "R-3", "property": "magnetic ordering temperature, exchange couplings and magnons", "method": {"name": "r²SCAN+U (U = 1.4 eV on Ti and 1 eV on V) fit to collinear orders' energies, with a classical Monte Carlo", "program": "The DFT code and UppASD 6.0.2", "known_error": "On oxides and fluorides with a U it was mostly too low, and came within a quarter of the measured ordering temperature for 7 of 9 in our first test but only 1 of 11 in a second, where it gave 0.1 to 2 times the measured one, and it was far too high for a ferromagnetic iodide."}, "notes": ["The couplings are from the energies of collinear orders, with the relaxed crystal held. 18 runs were made, in cells of up to 32 atoms. The k-meshes have 48 to 98 points.", "The magnons are from linear spin-wave theory without anisotropy.", "The Curie–Weiss temperature is much rougher than an ordering temperature, and can have the wrong sign where couplings compete.", "A coupling's neighbours are the number of such pairs that an atom of its first site has, on average.", "With the same couplings, quantum spins S would have mean-field and Curie–Weiss temperatures (S + 1)/S times as large as these classical ones.", "With a U the couplings and magnons may still be too strong. Classical spins order too low, which can hide that in the temperature.", "The remaining notes are on the crystal's structure and ground state.", "In our tests on five chlorides and bromides, the gap in r²SCAN with a U was up to 1.5 eV too narrow. We have tested no fluoride, whose gap may be several eV too narrow.", "r²SCAN+U can choose the wrong magnetic order, or give one to a crystal that really has none."], "caution": "Some of these results are doubtful; see the notes after them.", "values": {"curie_temperature_K": 76, "mean_field_temperature_K": 88, "curie_weiss_temperature_K": 88, "model_keeps_the_order": true, "magnon_bandwidth_meV": 22, "spin_wave_stiffness_meV_Å2": 104, "exchange_stiffness_pJ_per_m": 1.1, "mean_spins_with_what_they_induce_μB": {"V": 3.0}, "chief_couplings": [{"pair": "V–V", "distance_Å": 5.31, "neighbours": 6, "J_meV": 1.27}, {"pair": "V–V", "distance_Å": 5.48, "neighbours": 6, "J_meV": 0.98}, {"pair": "V–V", "distance_Å": 7.63, "neighbours": 6, "J_meV": 1.56}]}, "structure": {"cell": {"a": 5.308, "c": 13.62}, "sites": [["Ti", "3a", 0, 0, 0], ["V", "3b", 0, 0, 0.5], ["F", "18f", 0.0127, 0.421, 0.7468]], "relaxed_in": "r²SCAN+U (U = 1.4 eV on Ti and 1 eV on V)", "starting_structure": "a calculated one from the Alexandria database"}, "ground_state": {"method": "r²SCAN+U", "program": "dft", "energy_above_hull_meV_per_atom": 0, "magnetic_order": "ferromagnetic"}, "notes_on_the_results": {"notes": ["They are fitted to E = −Σ J e·e over pairs of unit vectors, so a positive J favours parallel spins. There are 6 couplings, out to 9.3 Å, which take in those of longer bonds. Of the couplings, 3 are too small to tell from none, and taken as none. The fit misses the energies by 0.31 meV per spin, where those energies span 17 meV per spin. So large a misfit could hide weak couplings that matter, so the results are rough.", "All of one atom's couplings add up to: V +22.9 meV.", "In the model this order is stable against every small turn, so no spiral, canting or other order lies lower."]}, "run_times": {"this_property": ["r²SCAN+U single point, 2 runs (16 atoms, 98 k-points, spin-polarised): 15 to 16 s each on 4 vCPUs (AMD EPYC).", "r²SCAN+U single point, 16 runs (spin-polarised): from 11 s (16 atoms, 96 k-points) to 32 s (32 atoms, 60 k-points) on 16 vCPUs (AMD EPYC), summing to 5.6 min.", "UppASD, classical Heisenberg Monte Carlo temperature scan with the model's ground state and spin waves (1 spin and 9 couplings per cell, supercells of some thousands of spins): 20 s on 16 vCPUs (AMD EPYC).", "Together these used 97 vCPU-minutes."]}}